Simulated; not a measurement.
{"film": "amorphous Ga–Zn oxide (Ga:Zn = 1:2)", "defect": "one H in an oxygen vacancy", "method": "Plane-wave PAW DFT in VASP 6.6.1, with the potentials In_d, Ga_d_GW, Zn, O and H, at 450 eV, in a periodic amorphous cell of about 72 metal atoms, made self-consistent at the one k-point (¼, ¼, ¼). Each run begins with a rough one in PBEsol, which in a charged cell gives a BRMIX warning, as it starts from neutral atoms. Every run is a single point at a structure that r²SCAN relaxed in our DFT code, in a cell that a learned potential had quenched. A defect's structure is a minimum from a search about one site. It needn't be the lowest there, nor its charge the stable one. The cell has one defect for about 100 O, and a uniform background cancels any charge. Its O are matched to the perfect film's by the least movement, which also names any vacant site, and a distance from the defect is from the nearest of that site and its H. r²SCAN and LAK are meta-GGAs, and HSE06 is a screened hybrid. A quadrupole coupling, as NMR sees it, is C_Q = eQV_zz/h, where V_zz is the largest principal value in size of the electric field gradient at the nucleus, with the atoms at rest and no spin. η is that tensor's asymmetry, from 0 to 1, and near 1 the sign of C_Q means little. Q is 2.85783 for ²H, −25.58 for ¹⁷O, 772 for ¹¹⁵In, 107 for ⁷¹Ga and 122 for ⁶⁷Zn, in mb (Pyykkö, Mol. Phys. 116, 1328, 2018), the last good to 8%. The cores are frozen, so their polarisation is left out. The atoms described are any H, any hydroxyl's O, the nearest metal to any H on metal and, where electrons are trapped, the nearby metal or pair of metals whose spheres gain most s electrons in r²SCAN. Beside an H, those must also match the metals that hold the electrons in our DFT code. If that leaves no O or no metal, the most changed one is added, which is that within 4 Å whose 1s level the defect moves most, up or down. In, Ga and Zn count as bonded to O within 2.65, 2.35 and 2.5 Å, and to H within 2.45, 2.2 and 2.25, and H to O within 1.3.", "film's_making": "The film is modelled by 7 cubic, periodic and stoichiometric cells of 156 atoms, with no surface and no hydrogen of their own. A learned potential cooled each from a melt, at 30 K/ps from 1,900 to 700 K, at no pressure. Most compositions were cooled more slowly, but those like this one then tend to crystallise. 1 more of this film's cells was dropped for beginning to crystallise. r²SCAN relaxed the cells to zero pressure, though a cube keeps a shear stress of about 1 GPa, and aged them: it put a vacancy (neutral, and +2) or a proton at each O, or a hydride beside each metal atom, relaxed, undid that and relaxed again, and kept any form that was over 0.04 eV lower with no O–O or metal–metal bond. A wider search can still find lower ones. A sputtered or ALD film isn't made so, and its structure may differ.", "known_errors": "Against PySCF's r²SCAN with all electrons in 11 small molecules, the gradients at In, Ga and Zn were on average 10 to 12% too small with the usual potentials, and 2 to 4% with semicore ones, which free the next s and p shells. With either they were about 4% too small at O, and 3% too large at H. In four cells of amorphous InGaZnO₄, semicore potentials raised In's by 10%, Ga's by 9% and Zn's by 4%. No value here is corrected for that. In five defects' cells with the usual potentials, a cutoff of 600 eV or four k-points moved an element's in r²SCAN by under 1% on average. No larger cell was tried, and no second code has repeated a film.", "lab_check": "Against seven measured couplings of Zn, Ga and O in crystalline oxides and hydroxides, r²SCAN's median miss was 20%, which misses our bar of 15%, LAK's 20% and HSE06's 18%. r²SCAN's were 20 to 26% too small at three Ga, 43% at the one Zn, and up to 17% too large at three O. With semicore potentials, which we tried afterwards, its median miss was 18%. We found none at In or H, or in a film.", "series": "Quadrupole couplings: single H atoms in oxygen vacancies in amorphous Ga–Zn oxide (Ga:Zn = 1:2)", "cell": {"name": "cell 1, site 154", "atoms_with_no_defect": "Ga24 Zn48 O84", "side_Å": 12.56, "film's_density_g/cm³": 5.14}, "charge": "+1", "hydrogen_is": "H on metal", "metals_about_the_vacant_site_in_the_perfect_film": "Ga2Zn", "atoms_within_4_Å_of_the_defect_or_described_below,_by_their_numbers_in_this_cell,_xyz_in_Å": "the vacant site: -0.17 -0.34 0.04; H 155: 0.00 0.00 0.00; Ga 14: 1.27 0.05 0.89; O 146: 0.86 -2.29 1.02; O 76: 1.62 2.01 0.59; Zn 50: -0.95 -2.49 1.78; O 142: -1.85 1.97 1.16; Ga 20: -2.61 0.33 1.57; O 107: -1.63 -0.81 2.60; O 127: 1.41 -0.29 2.72; O 89: 3.09 -0.06 0.29; Zn 31: -0.09 2.95 1.01; O 81: -3.35 -0.41 0.08; O 141: 2.04 -1.60 -1.97; Zn 54: 1.29 -0.15 -3.00; Zn 68: 2.73 1.56 -0.99; O 122: 1.37 1.74 -2.45; Zn 34: 1.80 -3.07 -0.36; Ga 13: -3.11 -2.23 -0.50; Zn 28: -2.40 2.55 -0.66; Zn 26: -0.21 2.84 -2.32; O 126: -2.09 -2.92 -1.83; O 79: -2.08 1.90 -2.46; Zn 35: 2.14 -2.28 2.44; Zn 69: -1.07 -2.14 -3.24; O 119: -2.69 -3.15 1.03; O 98: -0.82 3.79 -0.62", "nuclei": [{"nucleus": "²H of atom 155", "is": "an H on metal", "neighbours_(and_how_many_O_each_metal_has)": "Ga at 1.55 Å (3 O); nearest O at 2.65 and 2.65 Å", "C_Q_MHz": {"r²SCAN": 0.076, "LAK": 0.079, "HSE06": 0.076}, "η": {"r²SCAN": 0.01, "LAK": 0.01, "HSE06": 0.01}}, {"nucleus": "¹⁷O of atom 126", "is": "the most changed O within 4 Å", "neighbours_(and_how_many_O_each_metal_has)": "Ga at 1.81 Å (4 O), Zn at 1.91 Å (4 O), Zn at 1.94 Å (4 O)", "from_the_defect_Å": 3.72, "in_the_perfect_film": "Ga at 1.87 Å (4 O), Zn at 1.99 Å (4 O), Zn at 2.12 Å (4 O), Zn at 2.16 Å (4 O)", "moved_from_there_Å": 0.44, "in_the_perfect_film_in_r²SCAN": {"C_Q_MHz": 3.31, "η": 0.62}, "C_Q_MHz": {"r²SCAN": 5.98, "LAK": 5.55, "HSE06": 6.16}, "η": {"r²SCAN": 0.23, "LAK": 0.21, "HSE06": 0.25}}, {"nucleus": "⁷¹Ga of atom 14", "is": "the nearest metal to an H on metal", "neighbours": "O at 1.87, 1.92 and 2.02 Å; H at 1.55 Å; nearest metal Zn at 2.82 Å", "from_the_defect_Å": 1.55, "in_the_perfect_film": "O at 1.80, 1.86, 1.87 and 1.91 Å; nearest metal Zn at 2.82 Å", "moved_from_there_Å": 0.21, "in_the_perfect_film_in_r²SCAN": {"C_Q_MHz": 17.9, "η": 0.51}, "C_Q_MHz": {"r²SCAN": -35.1, "LAK": -35.1, "HSE06": -35.9}, "η": {"r²SCAN": 0.63, "LAK": 0.65, "HSE06": 0.64}}], "other_atoms_within_4_Å": {"columns": "the atom (and its neighbours), its distance from the defect in Å, C_Q in MHz in the perfect film in r²SCAN, the same here in r²SCAN, LAK and HSE06, and η here in r²SCAN", "rows": ["O 146 (Zn3, was Zn4) 2.41 3.82 3.30 3.11 3.36 0.62", "O 76 (GaZn3) 2.65 1.79 2.33 2.22 2.40 0.88", "Zn 50 (4 O) 2.87 16.1 9.7 9.8 10.0 0.90", "O 142 (GaZn3) 2.94 1.96 2.86 2.71 2.93 0.66", "Ga 20 (4 O) 2.96 8.7 18.8 18.9 19.6 0.34", "O 107 (GaZn3) 2.98 -2.71 3.44 -3.23 -3.56 0.98", "O 127 (Ga2Zn) 3.08 -4.53 -3.55 -3.36 -3.76 0.88", "O 89 (GaZn3) 3.10 2.06 2.64 2.59 2.71 0.37", "Zn 31 (4 O) 3.11 -23.3 -18.2 -18.5 -19.1 0.47", "O 81 (Ga3) 3.18 4.77 4.38 4.06 4.60 0.36", "O 141 (GaZn3) 3.24 1.46 3.21 2.97 3.37 0.31", "Zn 54 (4 O) 3.27 14.6 17.3 17.8 17.8 0.70", "Zn 68 (4 O) 3.30 35.8 36.9 37.5 37.2 0.44", "O 122 (Zn4) 3.30 -2.19 -1.94 -1.77 -2.05 0.41", "Zn 34 (4 O) 3.39 -12.2 -40.2 -40.2 -42.6 0.11", "Ga 13 (4 O) 3.53 16.3 27.4 27.3 28.4 0.06", "Zn 28 (4 O) 3.56 18.3 17.7 18.1 18.3 0.91", "Zn 26 (4 O) 3.67 19.5 17.6 17.9 17.8 0.64", "O 79 (Zn4) 3.74 5.05 4.41 3.99 4.61 0.13", "Zn 35 (4 O, was 5 O) 3.85 19.8 -27.1 -27.4 -28.3 0.89", "Zn 69 (4 O) 3.85 -12.3 -20.0 -20.0 -21.0 0.98", "O 119 (GaZn2) 3.89 4.88 5.11 4.77 5.28 0.03", "O 98 (GaZn3) 3.92 -3.06 -2.70 -2.55 -2.80 0.72"]}, "run_times": ["r²SCAN ground state, with core levels and field gradients, in VASP, 2 runs (156 atoms): 458 to 846 s each on 16 vCPUs (AMD EPYC).", "LAK ground state, with core levels and field gradients, in VASP (156 atoms): 447 s on 16 vCPUs (Intel Xeon).", "HSE06 ground state, with core levels and field gradients, in VASP (156 atoms): 5,134 s on 16 vCPUs (AMD EPYC)."]}